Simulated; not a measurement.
{"material": "amorphous Si₀.₈Zr₀.₂O₂ on Si", "family": "amorphous insulators on silicon, germanium and other cubic channels", "design": {"channel": "Si", "host": "Si", "guest": "Zr", "share": 0.2, "nitrogen": 0}, "what": "one cell of amorphous Si₀.₈Zr₀.₂O₂", "formula": "Zr7O70Si28", "method": "Quenched from the melt with the learned potential PET-MAD, which also gave the vibrations, and relaxed with its cell in r²SCAN (our DFT code). The gap with vibrations is from one snapshot, so its difference from the gap at rest is noisy. A gap is at Γ. It passes over one filled level for every 20 anions, and up to as many empty ones that are spread over fewer than ten atoms. The optical permittivity is from r²SCAN in VASP.", "check_against_measurements": {"summary": "This method failed its check, against internal photoemission from one group on 12 channels and photoemission from seven groups on silicon. Between channels, a change in the insulator's conduction edge over the channel's valence edge was 0.68 eV off (root mean square), where 0.5 was allowed and predicting no change gives 0.70. A change of insulator was 0.69 eV off for electrons, against 0.64, and 0.87 for holes, against 0.92. Without silica, both were about twice as far off as predicting no change. Against internal photoemission, the conduction edges of insulators other than silica lay 0.5 eV too low on silicon, on average, and 0.5 eV too high on germanium. Barriers for holes were 0.7 eV too high on average, and Al₂O₃'s and HfO₂'s on silicon 0.9 to 2.3 eV too high. Nine of the alloy channels weren't compared, SiGe among them. The channel's gap, which the barrier for electrons subtracts, is unchecked, as are the density, the permittivity and the bonds.", "properties": {}}, "caveats": ["By our own rule, a cell is partly crystallised if its cations' strongest Bragg peak is over half a perfect crystal's. Glassy ones have 0.15 to 0.4 of it, and some lie between.", "The hybrid's gaps of these glasses can miss those of real films by about 2 eV either way. Silica's is 9.9 eV against a measured 8.9 (Afanas'ev and Stesmans, 2000)."], "quench_ps": 13.8, "partly_crystallised": false, "density_g_cm3": 2.663, "optical_permittivity_zz": 2.408, "gap_ev": {"r2scan": 5.543, "hse06": 6.689, "dielectric_dependent_pbe0": 9.404, "dielectric_dependent_pbe0_with_vibrations": 8.656}, "cations": {"Si": {"anions_around": 4.036, "median_bond_angstrom": 1.619}, "Zr": {"anions_around": 4.857, "median_bond_angstrom": 1.999}}, "largest_force_left_ev_angstrom": 0.026, "structure_from_learned_potential": {"lattice_angstrom": [[11.646, 0.0, 0.0], [0.0, 11.646, 0.0], [0.0, 0.0, 11.646]], "sites_fractional": [["O", 0.4347, 0.8552, 0.7064], ["O", 0.5312, 0.6625, 0.614], ["O", 0.0476, 0.9109, 0.9264], ["O", 0.4133, 0.1774, 0.6615], ["O", 0.6422, 0.9817, 0.8693], ["O", 0.412, 0.0031, 0.8716], ["O", 0.2669, 0.5179, 0.8777], ["Zr", 0.2044, 0.8162, 0.4237], ["Si", 0.0022, 0.0262, 0.2448], ["O", 0.7892, 0.2819, 0.917], ["Si", 0.548, 0.2145, 0.6393], ["O", 0.5527, 0.3061, 0.5323], ["O", 0.1433, 0.1119, 0.925], ["Zr", 0.0612, 0.6842, 0.6641], ["Zr", 0.5453, 0.4895, 0.5996], ["O", 0.7514, 0.3891, 0.1129], ["Si", 0.3415, 0.9266, 0.7799], ["O", 0.0566, 0.6929, 0.8697], ["O", 0.8923, 0.7418, 0.0894], ["O", 0.6253, 0.9077, 0.393], ["Si", 0.6719, 0.4111, 0.2234], ["Si", 0.5326, 0.0452, 0.9272], ["Si", 0.2936, 0.4158, 0.9662], ["O", 0.8141, 0.5126, 0.9359], ["O", 0.6035, 0.2974, 0.2628], ["O", 0.2189, 0.6356, 0.7015], ["Si", 0.4917, 0.9099, 0.1451], ["O", 0.4244, 0.1464, 0.3932], ["O", 0.6258, 0.7687, 0.7925], ["O", 0.4016, 0.3441, 0.9193], ["Si", 0.2571, 0.8375, 0.1248], ["O", 0.9777, 0.4333, 0.2952], ["O", 0.31, 0.4675, 0.0925], ["O", 0.0099, 0.0608, 0.1085], ["Zr", 0.8629, 0.2241, 0.78], ["O", 0.5505, 0.181, 0.9122], ["Si", 0.9482, 0.9218, 0.8036], ["O", 0.1881, 0.3262, 0.9607], ["O", 0.1202, 0.9463, 0.4884], ["Si", 0.6972, 0.0528, 0.5999], ["O", 0.7901, 0.7803, 0.2922], ["O", 0.3911, 0.483, 0.6798], ["O", 0.5784, 0.5132, 0.2048], ["Zr", 0.9348, 0.62, 0.9805], ["Si", 0.8813, 0.1491, 0.4271], ["Si", 0.5162, 0.579, 0.3118], ["Si", 0.2795, 0.1436, 0.658], ["O", 0.2674, 0.0108, 0.6995], ["O", 0.832, 0.8523, 0.8442], ["O", 0.3374, 0.3772, 0.2972], ["Zr", 0.4704, 0.9831, 0.4214], ["O", 0.1089, 0.7022, 0.5056], ["Si", 0.9109, 0.7693, 0.2261], ["Si", 0.1407, 0.2382, 0.8649], ["O", 0.7546, 0.4612, 0.3233], ["O", 0.5133, 0.4921, 0.4232], ["O", 0.0168, 0.533, 0.0942], ["O", 0.3844, 0.5982, 0.2694], ["O", 0.8641, 0.3503, 0.6714], ["O", 0.6066, 0.8367, 0.1745], ["O", 0.1817, 0.7525, 0.0405], ["O", 0.9308, 0.5752, 0.6921], ["Si", 0.0387, 0.541, 0.2326], ["Si", 0.5056, 0.7353, 0.7271], ["O", 0.0017, 0.1443, 0.4971], ["O", 0.247, 0.8422, 0.8415], ["O", 0.435, 0.9621, 0.2574], ["O", 0.7117, 0.507, 0.6344], ["O", 0.9853, 0.8871, 0.2473], ["O", 0.6095, 0.4075, 0.9392], ["Si", 0.6537, 0.8066, 0.3034], ["Zr", 0.4723, 0.3006, 0.3701], ["O", 0.4233, 0.6608, 0.8115], ["O", 0.2146, 0.2277, 0.7473], ["O", 0.9853, 0.6627, 0.2771], ["O", 0.0132, 0.2733, 0.8347], ["O", 0.2092, 0.9631, 0.0805], ["O", 0.8913, 0.0857, 0.3032], ["Si", 0.1027, 0.0198, 0.0151], ["O", 0.9185, 0.0532, 0.7842], ["O", 0.1733, 0.536, 0.2599], ["Si", 0.1197, 0.0806, 0.4593], ["O", 0.7908, 0.0786, 0.5038], ["Si", 0.8707, 0.4147, 0.3817], ["O", 0.8945, 0.4863, 0.4962], ["O", 0.5524, 0.3233, 0.7397], ["O", 0.6862, 0.1653, 0.6878], ["O", 0.2216, 0.1468, 0.5294], ["O", 0.5285, 0.0125, 0.0601], ["Si", 0.7031, 0.8826, 0.7947], ["Si", 0.3011, 0.4914, 0.2292], ["Si", 0.8475, 0.4814, 0.6283], ["Si", 0.1422, 0.7926, 0.9146], ["O", 0.114, 0.0761, 0.3157], ["Si", 0.5282, 0.3137, 0.8775], ["O", 0.0156, 0.8485, 0.7097], ["O", 0.3544, 0.8693, 0.4732], ["O", 0.5661, 0.0747, 0.5575], ["O", 0.5839, 0.6934, 0.3456], ["O", 0.2236, 0.8115, 0.2541], ["Si", 0.3252, 0.5716, 0.7632], ["O", 0.3909, 0.8291, 0.0888], ["Si", 0.7434, 0.3988, 0.9749], ["O", 0.7209, 0.9331, 0.6644], ["O", 0.8473, 0.2803, 0.4076]]}, "structure_after_r2scan": {"lattice_angstrom": [[11.595, -0.157, 0.006], [-0.157, 11.638, -0.205], [0.006, -0.205, 11.766]], "sites_fractional": [["O", 0.4264, 0.8536, 0.6974], ["O", 0.5265, 0.661, 0.6097], ["O", 0.0468, 0.9136, 0.9248], ["O", 0.4147, 0.1656, 0.6643], ["O", 0.6457, 0.9957, 0.8556], ["O", 0.4134, 0.9976, 0.8716], ["O", 0.2718, 0.5207, 0.8843], ["Zr", 0.1907, 0.8193, 0.4159], ["Si", 0.0081, 0.027, 0.2465], ["O", 0.7894, 0.2758, 0.9156], ["Si", 0.5469, 0.2128, 0.639], ["O", 0.5446, 0.3056, 0.536], ["O", 0.1398, 0.1168, 0.929], ["Zr", 0.0636, 0.6805, 0.665], ["Zr", 0.5436, 0.4889, 0.6019], ["O", 0.7484, 0.3802, 0.1146], ["Si", 0.3382, 0.9241, 0.7781], ["O", 0.0529, 0.6917, 0.867], ["O", 0.8977, 0.7367, 0.0918], ["O", 0.6215, 0.9103, 0.389], ["Si", 0.6703, 0.4059, 0.2251], ["Si", 0.5354, 0.0438, 0.9256], ["Si", 0.2958, 0.4207, 0.9711], ["O", 0.8215, 0.5046, 0.9437], ["O", 0.5992, 0.2937, 0.2664], ["O", 0.2158, 0.6222, 0.7037], ["Si", 0.496, 0.9035, 0.1388], ["O", 0.4145, 0.147, 0.3922], ["O", 0.6206, 0.7791, 0.7839], ["O", 0.4018, 0.3475, 0.9234], ["Si", 0.2561, 0.841, 0.1202], ["O", 0.9791, 0.438, 0.301], ["O", 0.3116, 0.4741, 0.0977], ["O", 0.0157, 0.0599, 0.1127], ["Zr", 0.865, 0.2233, 0.7769], ["O", 0.5441, 0.1815, 0.9228], ["Si", 0.9516, 0.9249, 0.7992], ["O", 0.1873, 0.3311, 0.9652], ["O", 0.1041, 0.9471, 0.4864], ["Si", 0.6951, 0.0539, 0.5903], ["O", 0.7921, 0.7859, 0.2902], ["O", 0.3921, 0.4774, 0.6859], ["O", 0.5784, 0.5073, 0.2092], ["Zr", 0.9456, 0.6129, 0.986], ["Si", 0.8831, 0.1523, 0.4246], ["Si", 0.5209, 0.5762, 0.3177], ["Si", 0.2786, 0.1385, 0.6642], ["O", 0.2605, 0.0077, 0.7059], ["O", 0.8293, 0.8624, 0.8342], ["O", 0.3356, 0.3793, 0.2966], ["Zr", 0.4648, 0.9861, 0.4119], ["O", 0.1127, 0.7022, 0.5082], ["Si", 0.9137, 0.7698, 0.2269], ["Si", 0.1409, 0.2404, 0.8682], ["O", 0.7555, 0.4598, 0.3232], ["O", 0.516, 0.4897, 0.4259], ["O", 0.0232, 0.5307, 0.1012], ["O", 0.3899, 0.6001, 0.2786], ["O", 0.8627, 0.3484, 0.6714], ["O", 0.6031, 0.8258, 0.1755], ["O", 0.1738, 0.7567, 0.0367], ["O", 0.9303, 0.5734, 0.6959], ["Si", 0.0415, 0.5441, 0.2383], ["Si", 0.5003, 0.7387, 0.7207], ["O", 0.0034, 0.1536, 0.4948], ["O", 0.2448, 0.8382, 0.839], ["O", 0.4405, 0.9665, 0.2471], ["O", 0.7091, 0.5042, 0.6426], ["O", 0.9921, 0.8877, 0.2484], ["O", 0.613, 0.406, 0.9414], ["Si", 0.6544, 0.8062, 0.3028], ["Zr", 0.4663, 0.3011, 0.3711], ["O", 0.4216, 0.6658, 0.808], ["O", 0.2194, 0.2265, 0.7547], ["O", 0.9876, 0.6672, 0.281], ["O", 0.0158, 0.2773, 0.8328], ["O", 0.2147, 0.9669, 0.0751], ["O", 0.896, 0.0855, 0.3022], ["Si", 0.106, 0.0223, 0.0159], ["O", 0.9277, 0.0559, 0.7772], ["O", 0.1764, 0.5422, 0.2678], ["Si", 0.1174, 0.0814, 0.4623], ["O", 0.7921, 0.0806, 0.4987], ["Si", 0.8696, 0.4157, 0.3831], ["O", 0.8888, 0.4863, 0.5004], ["O", 0.551, 0.3165, 0.7453], ["O", 0.6857, 0.166, 0.6814], ["O", 0.2206, 0.143, 0.5379], ["O", 0.5435, 0.9979, 0.0516], ["Si", 0.7027, 0.8919, 0.7833], ["Si", 0.3025, 0.4949, 0.2341], ["Si", 0.845, 0.4786, 0.632], ["Si", 0.1377, 0.795, 0.9122], ["O", 0.1202, 0.0771, 0.3199], ["Si", 0.5268, 0.3113, 0.8813], ["O", 0.021, 0.8465, 0.7111], ["O", 0.3414, 0.8795, 0.4637], ["O", 0.5649, 0.0765, 0.5478], ["O", 0.5938, 0.6903, 0.3509], ["O", 0.223, 0.8167, 0.2478], ["Si", 0.3243, 0.5683, 0.7666], ["O", 0.3893, 0.8257, 0.0828], ["Si", 0.7455, 0.392, 0.9784], ["O", 0.7188, 0.9364, 0.6534], ["O", 0.8463, 0.2808, 0.4043]]}, "run_times": ["r²SCAN and HSE06 on the channel's crystal in our DFT code (8 atoms): 26 s on 16 vCPUs (Intel Xeon).", "melt, quench and vibrations of the glass with PET-MAD, 6 runs (105 atoms): 2,096 to 2,919 s each on 4 vCPUs (AMD EPYC).", "r²SCAN relaxation of the glass in our DFT code, 6 runs (105 atoms): 147 to 298 s each on 16 vCPUs (AMD EPYC, Intel Xeon).", "levels of the glass in our DFT code, once with HSE06 and twice with dielectric-dependent PBE0, 6 runs (105 atoms): 172 to 448 s each on 16 vCPUs (AMD EPYC, Intel Xeon).", "melt and quench of the insulator on the channel with PET-MAD, 10 runs (224 atoms): 577 to 1,143 s each on 16 vCPUs (AMD EPYC, Intel Xeon).", "r²SCAN relaxation of the stack in our DFT code, 10 runs (224 atoms): 92 to 252 s each on 16 vCPUs (AMD EPYC, Intel Xeon)."]}